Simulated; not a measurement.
{"formula": "KCa2Cd2Sb3", "space_group": "Pnma", "property": "effective masses", "method": {"name": "r²SCAN+rVV10 without spin–orbit coupling or phonons, as the bare bands' conductivity masses, averaged over each edge's carriers at 300 K", "program": "The DFT code and BoltzTraP2 26.3.1", "known_error": "In our tests against HSE06 with spin–orbit coupling, r²SCAN's mean masses were 8% off for the electrons of 12 semiconductors and 13% off for the holes of nine, which were mostly too light."}, "notes": ["A carrier's mass is the harmonic mean over directions.", "The distance to the next band is the least at one k-point, among the states within 0.1 eV of the edge.", "Spin–orbit coupling on its heavy atoms can change the masses markedly.", "The remaining notes are on the crystal's structure and ground state.", "The ground state's band edges weren't searched for again with spin–orbit coupling, so its gap with that may be too wide. The ground state's two gaps alone don't show whether spin–orbit coupling has inverted the bands.", "With spin–orbit coupling a gap in r²SCAN+rVV10 is usually too narrow, unless the bands are inverted, so it needn't be nearer the real one than the gap without."], "caution": "The crystal's structure or ground state is in some doubt; see the notes after the results.", "structure": {"cell": {"a": 12.309, "b": 4.757, "c": 15.928}, "sites": [["K", "4c", 0.0885, 0.25, 0.0402], ["Ca", "4c", 0.143, 0.25, 0.7767], ["Ca", "4c", 0.3987, 0.25, 0.9223], ["Cd", "4c", 0.1236, 0.25, 0.2798], ["Cd", "4c", 0.2027, 0.25, 0.5729], ["Sb", "4c", 0.2909, 0.25, 0.4072], ["Sb", "4c", 0.3873, 0.25, 0.6888], ["Sb", "4c", 0.418, 0.25, 0.1233]], "relaxed_in": "r²SCAN+rVV10", "starting_structure": "a calculated one from the Materials Project"}, "values": {"electron_mass_mₑ": 0.26, "electron_masses_by_direction_mₑ": {"along b": 0.12, "along c": 0.45, "along a": 0.9}, "electron_density_of_states_mass_mₑ": 0.37, "effective_density_of_conduction_states_at_300_K_per_cm3": 5.6e+18, "conduction_bottom_at": "Γ", "distance_to_the_next_conduction_band_eV": 0.43, "hole_mass_mₑ": 0.48, "hole_masses_by_direction_mₑ": {"along b": 0.33, "along a": 0.53, "along c": 0.74}, "hole_density_of_states_mass_mₑ": 0.64, "effective_density_of_valence_states_at_300_K_per_cm3": 1.3e+19, "valence_top_at": "Γ", "distance_to_the_next_valence_band_eV": 0.0}, "ground_state": {"method": "r²SCAN+rVV10", "program": "dft", "energy_above_hull_meV_per_atom": 0, "magnetic_order": "none"}, "notes_on_the_results": {"notes": ["The remaining notes are on the crystal's structure and ground state.", "In r²SCAN+rVV10, a gap as narrow as this crystal's is often half the real one, or less."]}, "run_times": {"this_property": ["r²SCAN+rVV10 single point with band energies, 6 runs (32 atoms, 32 k-points): from 28 s (bands at 20 k-points) to 2.1 min (bands at 320 k-points) on 16 vCPUs (AMD EPYC), summing to 8.8 min.", "BoltzTraP2, band interpolation and Boltzmann transport (32 atoms, 7 bands, 438 irreducible k-points): 5 s on 4 vCPUs (AMD EPYC).", "Together these used 2.3 vCPU-hours."]}}